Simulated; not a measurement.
{"property": "hyperfine couplings of a paramagnetic defect, as ESR and ENDOR would see them", "host": "monoclinic ZrO₂", "formula": "ZrO2", "defect": "Y on a site of Zr next to Y on a site of Zr", "symbol": "Y_Zr–Y_Zr", "charge": -1, "spin_S": "1/2", "method": "Every coupling is calculated by DFT, and not measured, in the plane-wave PAW program VASP 6.6.1 (a patched build), with the tensors as in Szász, Hornos, Marsman and Gali (Phys. Rev. B 88, 075202). Each is under its method's name: the screened hybrid HSE06; DD-PBE0, an unscreened hybrid with a share of 1/ε∞ = 0.206 of exact exchange (with ε∞ from r²SCAN in our DFT code); the meta-GGA r²SCAN; or the GGA PBEsol. With less exact exchange a trapped carrier tends to spread further. The cell has 144 sites, on r²SCAN's lattice from our DFT code, with the Γ point alone, a cutoff of 400 eV and the PAW files O, Y_sv and Zr_sv_GW. The starting structure and the spin came from an earlier search over sites, shapes and spins, in r²SCAN and HSE06 in our DFT code. HSE06 relaxed it at that spin, aiming at forces under 0.05 eV/Å. Each method was then made self-consistent at that one structure and spin, from HSE06's orbitals. The contact term includes VASP's perturbative term for the core's polarisation at O, which VASP finds with a GGA's potential in every method. It leaves out the frozen core's polarisation at Y and Zr. The calculation is scalar-relativistic, with no spin–orbit coupling, and so has no g shift and no orbital term. It has no vibrations either. Nuclear spins, moments and abundances are from EasySpin's table, after Stone (IAEA INDC(NDS)-0658 and 0650).", "lab_check": "For nuclei other than transition-metal guests' own, the method passed its check against 73 measured couplings of 45 centres: HSE06's median error in a coupling's size was 7%, with 65 within 30%. DD-PBE0's was 7%, r²SCAN's 10% and PBEsol's 19%. HSE06's median error in 16 measured quadrupole couplings' sizes was 8%, and 58 of 71 centres had the point group of their source's model. Signs weren't checked, and many of the measured values were read from abstracts or from others' tables. Another 8 measured centres have no finished calculation.", "known_error": "In tests in HSE06 on a few centres, the largest coupling of the atom with the most spin changed by up to 7% in a cell twice as large (5 centres, in SiC, AlN, Si₃N₄ and HfO₂), by up to 3% with a higher cutoff and finer grids (9 centres), and by under 1% when relaxed further (10). In the first two of those tests, weaker couplings changed by up to 11% and 6%. All of those were at the Γ point. For five more centres in smaller cells of InGaZnO₄, In₂O₃ and ZnO, three of them at a mean-value point, the higher cutoff and finer grids changed none by over 4%. In narrower gaps the spin reaches further, and the errors are larger: for Se⁺ in Si, in PBEsol, 512 sites on a mesh changed the nearest Si's coupling by about 20%, and a weaker one by over a factor of two. Each PAW file was tested on a few small radicals or free ions, against all-electron X2C in PySCF in the same functional, with the coupling's operator by our own code. Each isotope below has VASP's error in a for the worst test with s-like spin, and for the worst with pure p or d spin, whose a comes from polarisation alone, where there was such a test. Those errors are percentages of the all-electron HSE06 value, and a positive one lies on the side away from zero. With p or d spin, much of r²SCAN's and PBEsol's difference from HSE06 in a is this error in the core's treatment, so b and the atoms' spins compare the functionals more fairly. The field gradients weren't tested in that way. Quadrupole couplings of B, Zn, Ga, Ge and In may be somewhat off. Searching 61 defects again, with three times the random moves, found a lower state at 7 of their 183 stable charges (4%).", "definitions": "Couplings are for H = S·A·I, with the state's whole spin S, and include the sign of the isotope's magnetic moment. The isotropic part a is the contact term. The axial part b is half of the dipolar principal value of largest size, so an axial tensor has a + 2b along its axis and a − b across it. At g = 2, 28.0 MHz splits a line by 1 mT. Vzz is the electric field gradient's principal value of largest size, and η is |Vxx − Vyy|/|Vzz|. In the methods other than HSE06, b and Vzz are from the principal values whose axes lie nearest to HSE06's. An atom's spin is the net spin, in electrons, of all the space that is nearer to it than to any other atom, so a vacancy's is shared among its neighbours. The parts by angular momentum are those within its PAW sphere, which misses much of a diffuse orbital and can take in some of a neighbour's. Places are in Å from the defect's middle. They and the axes are in the Cartesian frame of the primitive cell below. A small v is a vacancy.", "notes": ["In the search this charge was never the lowest, at any Fermi level in the gap, so it would be seen only out of equilibrium, as after light or irradiation.", "A small a of Zr is rough, and wasn't used in finding the point group. The couplings were calculated with VASP's fine grid doubled. "], "structure_in_HSE06": {"in_words": "One Y lies on a 7-fold site of Zr, with 7 O at 2.18 to 2.34 Å. One Y lies on a 7-fold site of Zr, with 7 O at 2.18 to 2.32 Å. Those two atoms are 3.63 Å apart.", "atoms_as_element_x_y_z_spin": ["Y -0.25 1.18 1.36 -0.01", "Y 0.25 -1.18 -1.36 0.00", "O -1.47 -0.51 2.01 0.03", "O -1.66 -2.18 -1.64 0.02", "O -2.12 2.28 0.94 0.00", "O 0.49 2.68 2.80 0.00", "O 0.92 -2.68 0.15 0.00", "O 1.37 -2.72 -2.59 0.00", "O -1.16 0.46 -0.68 0.85", "O 1.83 0.09 -2.40 0.00", "O -0.62 -0.37 -3.30 0.02", "O 1.39 -0.03 0.31 0.00", "O 0.91 2.71 0.05 0.00", "O 0.91 0.02 3.02 0.00"]}, "spin_on_all_atoms_by_element": {"HSE06": {"O": 1.03, "Y": -0.01, "Zr": -0.02}, "DD-PBE0": {"O": 1.03, "Y": -0.01, "Zr": -0.02}, "r²SCAN": {"O": 1.04, "Y": -0.01, "Zr": -0.03}, "PBEsol": {"O": 1.04, "Y": -0.01, "Zr": -0.04}}, "isotopes": {"⁸⁹Y": {"I": "1/2", "γ/2π_MHz/T": -2.095, "natural_abundance_percent": 100.0, "tests_on_radicals": {"with pure d spin": "none", "with s-like spin": {"all_electron_a_in_HSE06_MHz": -782, "VASP's_error_percent": {"HSE06": 3, "r²SCAN": 4, "PBEsol": 3}}, "VASP's_error_in_b_in_HSE06_percent": 8}}, "¹⁷O": {"I": "5/2", "γ/2π_MHz/T": -5.774, "Q_barn": -0.0256, "natural_abundance_percent": 0.038, "tests_on_radicals": {"with s-like spin": {"all_electron_a_in_HSE06_MHz": -275, "VASP's_error_percent": {"HSE06": 3, "r²SCAN": 15, "PBEsol": 6}}, "with pure p spin": {"all_electron_a_in_HSE06_MHz": -58.8, "VASP's_error_percent": {"HSE06": 5, "r²SCAN": 69, "PBEsol": 19}}, "VASP's_error_in_b_in_HSE06_percent": 2}}, "⁹¹Zr": {"I": "5/2", "γ/2π_MHz/T": -3.975, "Q_barn": -0.176, "natural_abundance_percent": 11.22, "tests_on_radicals": {"with pure d spin": {"all_electron_a_in_HSE06_MHz": 241, "VASP's_error_percent": {"HSE06": 16, "r²SCAN": 58}}, "with s-like spin": {"all_electron_a_in_HSE06_MHz": -255, "VASP's_error_percent": {"HSE06": -12, "r²SCAN": -9, "PBEsol": -10}}, "VASP's_error_in_b_in_HSE06_percent": 0}}}, "about_the_shells": "No symmetry was imposed on the runs. The approximate point group has those of the crystal's operations that keep the nearby atoms within 0.07 Å (0.2 Å in a flexible network, if its bonds match), and the main spins and their couplings within 15%, in HSE06 or on a mesh if one was run. Spins and tensors are averaged over it, since the supercell and its k-point often have less symmetry than the defect. Where they split like nuclei by more than that, the group found is too low. A shell is the nuclei of one element that lie about as far from the defect's middle and whose principal values match within about 5% of the largest, by symmetry or by chance. Its values are their mean, and its place, neighbours and axis are those of one of them. Only the defect's own atoms, those with the most spin and the most strongly coupled are given, and none that lies nearly as close to the defect's image in the next cell. The values are for one frozen structure, whose spin can be gathered on fewer atoms than ESR finds. A real centre that hops or tunnels between like distortions shows their average, and one on another of the host's sites may differ.", "approximate_point_group": "C1", "shells": [{"nucleus": "⁸⁹Y", "count": 1, "role": "the defect's own", "place_Å": "0.25 -1.18 -1.36", "from_the_nearest_atom_with_the_most_spin_Å": 2.27, "neighbours": "7 O at 2.18 to 2.32 Å", "spin_on_each_atom": {"HSE06": -0.004, "DD-PBE0": -0.005, "r²SCAN": -0.006, "PBEsol": -0.005}, "spin_in_its_sphere_in_HSE06": {"s": -0.001, "p": -0.004, "d": -0.007}, "isotropic_a_MHz": {"HSE06": 4.8, "DD-PBE0": 4.6, "r²SCAN": 4.78, "PBEsol": 3.57}, "axial_b_MHz": {"HSE06": -0.22, "DD-PBE0": -0.19, "r²SCAN": -0.15, "PBEsol": -0.07}, "principal_values_in_HSE06_MHz": [5.23, 4.81, 4.37]}, {"nucleus": "⁸⁹Y", "count": 1, "role": "the defect's own", "place_Å": "-0.25 1.18 1.36", "from_the_nearest_atom_with_the_most_spin_Å": 2.34, "neighbours": "7 O at 2.18 to 2.34 Å", "spin_on_each_atom": {"HSE06": -0.006, "DD-PBE0": -0.006, "r²SCAN": -0.006, "PBEsol": -0.005}, "spin_in_its_sphere_in_HSE06": {"s": -0.001, "p": -0.004, "d": -0.008}, "isotropic_a_MHz": {"HSE06": 4.34, "DD-PBE0": 4.19, "r²SCAN": 4.32, "PBEsol": 3.34}, "axial_b_MHz": {"HSE06": 0.14, "DD-PBE0": 0.12, "r²SCAN": 0.15, "PBEsol": 0.05}, "principal_values_in_HSE06_MHz": [4.61, 4.28, 4.14], "axis_of_b_in_HSE06": "0.33 0.53 0.78"}, {"nucleus": "¹⁷O", "count": 1, "role": "the one with the most spin in HSE06", "place_Å": "-1.16 0.46 -0.68", "neighbours": "1 Zr at 2.12 Å and 2 Y at 2.27 to 2.34 Å", "spin_on_each_atom": {"HSE06": 0.849, "DD-PBE0": 0.822, "r²SCAN": 0.733, "PBEsol": 0.542}, "spin_in_its_sphere_in_HSE06": {"s": 0.011, "p": 0.667}, "isotropic_a_MHz": {"HSE06": -40.3, "DD-PBE0": -37.0, "r²SCAN": -81.1, "PBEsol": -17.7}, "core's_part_of_a_in_HSE06_MHz": 104, "axial_b_MHz": {"HSE06": -124, "DD-PBE0": -120, "r²SCAN": -109, "PBEsol": -77.9}, "principal_values_in_HSE06_MHz": [-288, 83.4, 83.3], "axis_of_b_in_HSE06": "0.48 0.71 -0.52", "quadrupole_coupling_eQVzz/h_MHz": {"HSE06": -15.5, "DD-PBE0": -15.0, "r²SCAN": -13.4, "PBEsol": -9.33}, "η_in_HSE06": 0.17}, {"nucleus": "¹⁷O", "count": 1, "place_Å": "-1.52 2.95 -1.64", "from_the_nearest_atom_with_the_most_spin_Å": 2.69, "neighbours": "3 Zr at 2.06 to 2.17 Å", "spin_on_each_atom": {"HSE06": 0.073, "DD-PBE0": 0.082, "r²SCAN": 0.098, "PBEsol": 0.111}, "spin_in_its_sphere_in_HSE06": {"s": 0.002, "p": 0.066}, "isotropic_a_MHz": {"HSE06": -13.8, "DD-PBE0": -13.3, "r²SCAN": -18.3, "PBEsol": -8.78}, "core's_part_of_a_in_HSE06_MHz": 10.7, "axial_b_MHz": {"HSE06": -12.6, "DD-PBE0": -13.9, "r²SCAN": -16.2, "PBEsol": -17.2}, "principal_values_in_HSE06_MHz": [-39.0, -1.43, -0.97], "axis_of_b_in_HSE06": "-0.41 0.91 -0.06", "quadrupole_coupling_eQVzz/h_MHz": {"HSE06": -1.52, "DD-PBE0": -1.63, "r²SCAN": -1.83, "PBEsol": -1.83}, "η_in_HSE06": 0.63}, {"nucleus": "¹⁷O", "count": 1, "place_Å": "-1.47 -0.51 2.01", "from_the_nearest_atom_with_the_most_spin_Å": 2.87, "neighbours": "2 Zr at 2.00 to 2.14 Å and 1 Y at 2.18 Å", "spin_on_each_atom": {"HSE06": 0.032, "DD-PBE0": 0.036, "r²SCAN": 0.049, "PBEsol": 0.062}, "spin_in_its_sphere_in_HSE06": {"s": 0.001, "p": 0.03}, "isotropic_a_MHz": {"HSE06": -6.93, "DD-PBE0": -6.77, "r²SCAN": -9.75, "PBEsol": -5.28}, "core's_part_of_a_in_HSE06_MHz": 4.76, "axial_b_MHz": {"HSE06": -5.78, "DD-PBE0": -6.41, "r²SCAN": -8.35, "PBEsol": -9.58}, "principal_values_in_HSE06_MHz": [-18.5, -1.3, -0.99], "axis_of_b_in_HSE06": "-0.17 0.00 0.98", "quadrupole_coupling_eQVzz/h_MHz": {"HSE06": -1.1, "DD-PBE0": -1.15, "r²SCAN": -1.31, "PBEsol": -1.34}, "η_in_HSE06": 0.28}, {"nucleus": "⁹¹Zr", "count": 1, "place_Å": "-2.91 1.63 -0.90", "from_the_nearest_atom_with_the_most_spin_Å": 2.12, "neighbours": "7 O at 2.06 to 2.24 Å", "spin_on_each_atom": {"HSE06": -0.017, "DD-PBE0": -0.017, "r²SCAN": -0.018, "PBEsol": -0.014}, "spin_in_its_sphere_in_HSE06": {"s": -0.003, "p": -0.001, "d": -0.014}, "isotropic_a_MHz": {"HSE06": 12.4, "DD-PBE0": 11.6, "r²SCAN": 11.2, "PBEsol": 8.25}, "axial_b_MHz": {"HSE06": 0.6, "DD-PBE0": 0.56, "r²SCAN": 0.5, "PBEsol": 0.31}, "principal_values_in_HSE06_MHz": [13.6, 12.3, 11.2], "quadrupole_coupling_eQVzz/h_MHz": {"HSE06": -13.7, "DD-PBE0": -14.0, "r²SCAN": -14.9, "PBEsol": -16.8}, "η_in_HSE06": 0.8}, {"nucleus": "¹⁷O", "count": 1, "place_Å": "-1.66 -2.18 -1.64", "from_the_nearest_atom_with_the_most_spin_Å": 2.86, "neighbours": "2 Zr at 2.00 to 2.10 Å and 1 Y at 2.18 Å", "spin_on_each_atom": {"HSE06": 0.02, "DD-PBE0": 0.023, "r²SCAN": 0.032, "PBEsol": 0.042}, "spin_in_its_sphere_in_HSE06": {"s": 0.001, "p": 0.018}, "isotropic_a_MHz": {"HSE06": -3.77, "DD-PBE0": -3.75, "r²SCAN": -5.71, "PBEsol": -3.25}, "core's_part_of_a_in_HSE06_MHz": 2.95, "axial_b_MHz": {"HSE06": -3.71, "DD-PBE0": -4.15, "r²SCAN": -5.48, "PBEsol": -6.57}, "principal_values_in_HSE06_MHz": [-11.2, -0.12, 0.0], "axis_of_b_in_HSE06": "-0.12 0.84 0.52", "quadrupole_coupling_eQVzz/h_MHz": {"HSE06": 1.2, "DD-PBE0": 1.24, "r²SCAN": 1.39, "PBEsol": 1.4}, "η_in_HSE06": 0.24}, {"nucleus": "¹⁷O", "count": 1, "place_Å": "-0.62 -0.37 -3.30", "from_the_nearest_atom_with_the_most_spin_Å": 2.81, "neighbours": "2 Zr at 2.02 to 2.05 Å and 1 Y at 2.28 Å", "spin_on_each_atom": {"HSE06": 0.018, "DD-PBE0": 0.022, "r²SCAN": 0.036, "PBEsol": 0.055}, "spin_in_its_sphere_in_HSE06": {"p": 0.017}, "isotropic_a_MHz": {"HSE06": -2.32, "DD-PBE0": -2.33, "r²SCAN": -4.9, "PBEsol": -2.52}, "core's_part_of_a_in_HSE06_MHz": 2.83, "axial_b_MHz": {"HSE06": -3.57, "DD-PBE0": -4.11, "r²SCAN": -6.25, "PBEsol": -8.59}, "principal_values_in_HSE06_MHz": [-9.46, 1.35, 1.14], "axis_of_b_in_HSE06": "-0.25 0.59 0.77", "quadrupole_coupling_eQVzz/h_MHz": {"HSE06": 1.09, "DD-PBE0": 1.12, "r²SCAN": 1.29, "PBEsol": 1.31}, "η_in_HSE06": 0.31}], "agreement_between_methods": {"about": "Each is against HSE06. The overlap is 1 − Σ|s − s′|/Σ(|s| + |s′|) over all atoms, and is 1 where their spins are the same. The counts and the mean are over the shells above that have a principal value of 5 MHz or more in HSE06, and the mean is of the changes' sizes, in the principal value whose axis lies nearest to that of HSE06's largest. DD-PBE0 has nearly HSE06's share of exact exchange in this host, so their agreement is little test.", "DD-PBE0": {"overlap_of_the_atoms'_spins": 0.97, "shells_with_the_same_sign_of_a": "7 of 7", "same_strongest_shell": true, "mean_change_in_the_largest_principal_value_percent": 7}, "r²SCAN": {"overlap_of_the_atoms'_spins": 0.88, "shells_with_the_same_sign_of_a": "7 of 7", "same_strongest_shell": true, "mean_change_in_the_largest_principal_value_percent": 32}, "PBEsol": {"overlap_of_the_atoms'_spins": 0.7, "shells_with_the_same_sign_of_a": "7 of 7", "same_strongest_shell": true, "mean_change_in_the_largest_principal_value_percent": 43}}, "host_crystal": {"space_group": "P2_1/c", "primitive_cell_Å": ["5.1534 0.0000 -0.0098", "0.0000 5.2249 0.0000", "-0.8617 0.0000 5.2606"], "supercell_matrix": [[-1, -2, -1], [1, -2, 1], [-2, 1, 1]], "nearest_image_Å": 12.5}, "run_times": ["a rough start in PBEsol or PBEsol+U, an HSE06 relaxation, and the couplings in HSE06 and then in the three other methods, in VASP (144 atoms): 8,293 s on 16 vCPUs (AMD EPYC)."]}